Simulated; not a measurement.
{"formula": "Tl7SbSe6", "space_group": "R3", "property": "orbital make-up of the electronic states", "method": {"name": "r²SCAN+rVV10, with Löwdin's projections of the states", "program": "our DFT code", "known_error": "In our tests on 61 crystals, our DFT code and VASP agreed within 0.05 eV on a centre and 1 point on a share nine times in ten, but another choice of orbitals often changes a share by 10 to 60% of itself, and typically moves a centre by 0.1 eV, or by 0.3 for an early metal's d and 0.7 for a metal's p."}, "notes": ["Our DFT code projects the states on free atoms' orbitals, made orthogonal by Löwdin's method, and our own script averages over energy, so counts and shares are approximate.", "A shell's centre is the mean energy of the middle 80% of its filled states, over all its element's atoms, and its marks are the means around their 10% and 90% points. Its count includes its share of the bonds, so a formally empty shell has one too.", "Energies are from the valence-band top, and states are counted down to −17 eV. A shell may have gaps between its marks, so its centre is a mean and needn't be a level. Weight in a distant band can pull a mark far out, and the centre too.", "The shares of the highest filled and the lowest empty state are means over any states that are degenerate with them. Those within 0.3 eV can differ, since a flatter band nearby can outweigh that state.", "The rest of the states lies in shells that aren't named, such as most elements' outer s, or in no orbital, as between the atoms.", "These states are calculated without spin–orbit coupling, which would split Sb 5p, Se 4p and Tl 6p.", "The remaining notes are on the crystal's structure and ground state.", "Without spin–orbit coupling, a narrow gap in r²SCAN+rVV10 of a compound of Sb, Te, Hg or Tl can be too wide as well as too narrow."], "structure": {"cell": {"a": 8.905, "c": 19.023}, "sites": [["Tl", "3a", 0, 0, 0], ["Tl", "9b", 0.0194, 0.2427, 0.8133], ["Tl", "9b", 0.0204, 0.7868, 0.3101], ["Sb", "3a", 0, 0, 0.5409], ["Se", "9b", 0.1047, 0.337, 0.6507], ["Se", "9b", 0.1227, 0.7412, 0.1412]], "relaxed_in": "r²SCAN+rVV10", "starting_structure": "a calculated one from the Alexandria database"}, "values": {"filled_shells": {"Tl 6s": {"electrons_per_atom": 1.7, "centre_eV": -4.92, "lower_mark_eV": -6.8, "upper_mark_eV": -1.0}, "Tl 6p": {"electrons_per_atom": 1.1, "centre_eV": null, "lower_mark_eV": null, "upper_mark_eV": -1.0}, "Sb 5s": {"electrons_per_atom": 1.8, "centre_eV": -8.68, "lower_mark_eV": -13.6, "upper_mark_eV": -2.2}, "Sb 5p": {"electrons_per_atom": 2.6, "centre_eV": null, "lower_mark_eV": null, "upper_mark_eV": -1.4}, "Se 4p": {"electrons_per_atom": 4.5, "centre_eV": -2.15, "lower_mark_eV": -5.5, "upper_mark_eV": -0.6}}, "shares_within_0.3_eV_of_the_valence_band_top_percent": {"Se 4p": 68, "Tl 6s": 23, "Tl 6p": 6, "Sb 5p": 1, "Sb 5s": 1, "the rest": 2}, "shares_within_0.3_eV_of_the_conduction_band_bottom_percent": {"Se 4p": 47, "Tl 6s": 21, "Tl 6p": 18, "Sb 5s": 4, "Sb 5p": 4, "the rest": 6}, "shares_of_the_highest_filled_state_percent": {"Se 4p": 66, "Tl 6s": 30, "Tl 6p": 3, "the rest": 1}, "shares_of_the_lowest_empty_state_percent": {"Se 4p": 47, "Tl 6p": 21, "Tl 6s": 13, "Sb 5s": 11, "Sb 5p": 2, "the rest": 6}}, "ground_state": {"method": "r²SCAN+rVV10", "program": "our DFT code", "energy_above_hull_meV_per_atom": 56, "magnetic_order": "none"}, "notes_on_the_results": {"notes": ["Part of Tl 6p lies far down, among the s bands, which pull its lower mark down to −12.8 eV, and can pull its centre too, which comes out at −4.17 eV, so neither is given as a value.", "Part of Sb 5p lies far down, among the s bands, which pull its lower mark down to −10.9 eV, and can pull its centre too, which comes out at −3.92 eV, so neither is given as a value."]}, "run_times": {"this_property": ["Our DFT code, r²SCAN+rVV10 single point with density of states (14 atoms, 4×4×4 k-mesh, 8×8×8 k-mesh for the density of states): 2.0 min on 16 vCPUs (Intel Xeon)."]}}